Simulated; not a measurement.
{"formula": "Sr2BN2Cl", "space_group": "Pnma", "property": "orbital make-up of the electronic states", "method": {"name": "r²SCAN, with Löwdin's projections of the states", "program": "our DFT code", "known_error": "In our tests on 61 crystals, our DFT code and VASP agreed within 0.05 eV on a centre and 1 point on a share nine times in ten, but another choice of orbitals often changes a share by 10 to 60% of itself, and typically moves a centre by 0.1 eV, or by 0.3 for an early metal's d and 0.7 for a metal's p."}, "notes": ["Our DFT code projects the states on free atoms' orbitals, made orthogonal by Löwdin's method, and our own script averages over energy, so counts and shares are approximate.", "A shell's centre is the mean energy of the middle 80% of its filled states, over all its element's atoms, and its marks are the means around their 10% and 90% points. Its count includes its share of the bonds, so a formally empty shell has one too.", "What a shell has below the lowest energy that is counted, as in the 2s bands of N, O and F, is left out, so its count can be short.", "Energies are from the valence-band top, and states are counted down to −12 eV. A shell may have gaps between its marks, so its centre is a mean and needn't be a level. Weight in a distant band can pull a mark far out, and the centre too.", "The shares of the highest filled and the lowest empty state are means over any states that are degenerate with them. Those within 0.3 eV can differ, since a flatter band nearby can outweigh that state.", "The empty d shell of Sr is projected on for the shares, and not for the counts.", "The d shell of Sr is wide enough to take in part of the neighbours' states, so its weight in the filled states can be too high.", "The remaining notes are on the crystal's structure and ground state.", "The gap in r²SCAN is typically 20 to 30% too narrow, by our tests."], "caution": "Some of these results are doubtful; see the notes after them.", "values": {"filled_shells": {"B 2p": {"electrons_per_atom": 1.5, "centre_eV": -2.47, "lower_mark_eV": -3.3, "upper_mark_eV": -2.2}, "N 2p": {"electrons_per_atom": 4.5, "centre_eV": -1.77, "lower_mark_eV": -3.6, "upper_mark_eV": -0.2}, "Cl 3p": {"electrons_per_atom": 5.7, "centre_eV": -3.74, "lower_mark_eV": -4.3, "upper_mark_eV": -3.0}}, "shares_within_0.3_eV_of_the_valence_band_top_percent": {"N 2p": 85, "Sr 4d": 10, "Cl 3p": 1, "the rest": 4}, "shares_within_0.3_eV_of_the_conduction_band_bottom_percent": {"Sr 4d": 13, "N 2p": 3, "Cl 3p": 1, "the rest": 84}, "shares_of_the_highest_filled_state_percent": {"N 2p": 88, "Sr 4d": 7, "Cl 3p": 2, "the rest": 3}, "shares_of_the_lowest_empty_state_percent": {"Sr 4d": 11, "N 2p": 1, "the rest": 87}}, "structure": {"cell": {"a": 12.43, "b": 4.177, "c": 9.222}, "sites": [["Sr", "4c", 0.0876, 0.25, 0.1171], ["Sr", "4c", 0.1703, 0.25, 0.5596], ["B", "4c", 0.3338, 0.25, 0.3285], ["N", "4c", 0.2856, 0.25, 0.199], ["N", "4c", 0.3773, 0.25, 0.4624], ["Cl", "4c", 0.4376, 0.25, 0.8549]], "relaxed_in": "r²SCAN", "starting_structure": "a measured one from the Crystallography Open Database"}, "ground_state": {"method": "r²SCAN", "program": "our DFT code", "energy_above_hull_meV_per_atom": 0, "magnetic_order": "none"}, "notes_on_the_results": {"notes": ["The rest of the states lies in shells that aren't named, such as most elements' outer s, or in no orbital, as between the atoms. At the conduction-band bottom it is so large that the named shells are a poor description. Most metals' empty p shells aren't projected on, so their neighbours' counts and shares take in part of that weight."]}, "run_times": {"this_property": ["Our DFT code, r²SCAN single point with density of states, 2 runs (24 atoms, 54 k-points, 390-point k-mesh for the density of states): 38 to 41 s each on 16 vCPUs (AMD EPYC).", "Of these, the runs added for the analysis of the shells (methods run: r²SCAN) used 11 vCPU-minutes.", "Of these, the runs added for the analysis of the band edges (methods run: r²SCAN) used 10 vCPU-minutes.", "A calculation may also rest on runs that weren't added for it."]}}